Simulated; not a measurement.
{"formula": "NbCo2Zn", "space_group": "P4/mmm", "property": "plasma frequency and Fermi velocity", "method": {"name": "r²SCAN", "program": "The DFT code and BoltzTraP2 26.3.1", "known_error": "In our tests on 28 metals, its plasma frequencies missed the measured ones by 13% in the median and were mostly too high, most of all in the magnets Fe and FeSn, at 1.7 and 2.6 times the measured."}, "notes": ["BoltzTraP2 interpolated the bands from 2112 irreducible k-points. The sums over the Fermi surface are at 300 K, without spin–orbit coupling, averaged over magnetic domains. The plasma frequency is Drude's, unscreened. All electrons are taken to have one mean free path λ, which isn't calculated. Correlations that make electrons heavier are left out.", "These are the figures of the magnetic order that is given, and can change much with that order.", "The remaining notes are on the crystal's structure and ground state.", "r²SCAN puts the magnetic metals Cr, Fe and Co too low in energy beside many of their compounds, so one that has been made can seem unstable, most of all where that element is among its competing phases.", "r²SCAN can give a metal moments that are too large, or that the real one lacks, and can choose the wrong order."], "caution": "The crystal's structure or ground state is in some doubt; see the notes after the results.", "values": {"plasma_frequency_eV": 3.34, "rms_fermi_velocity_1e5_m_per_s": 3.35, "resistivity_times_mean_free_path_1e-16_ohm_m2": 16.0, "lowest_plasma_frequency_eV": 3.17, "highest_plasma_frequency_eV": 3.42, "resistivity_times_mean_free_path_along_best_axis_1e-16_ohm_m2": 15.5, "resistivity_times_mean_free_path_along_worst_axis_1e-16_ohm_m2": 17.2}, "structure": {"cell": {"a": 3.023, "c": 5.772}, "sites": [["Nb", "1a", 0, 0, 0], ["Co", "2h", 0.5, 0.5, 0.2578], ["Zn", "1b", 0, 0, 0.5]], "relaxed_in": "r²SCAN", "starting_structure": "a calculated one from the Open Quantum Materials Database"}, "ground_state": {"method": "r²SCAN", "program": "dft", "energy_above_hull_meV_per_atom": 113, "magnetic_order": "antiferromagnetic"}, "notes_on_the_results": {"notes": ["The plasma frequency is 3.42 eV in the ab plane and 3.17 along c, with a root mean square of 3.34. On their own k-mesh, these sums have 0.50 states per eV and atom at the Fermi level.", "The resistivity times λ is 15.5 × 10⁻¹⁶ Ω m² in the ab plane and 17.2 along c, with a harmonic mean of 16.0.", "The remaining notes are on the crystal's structure and ground state.", "The crystal lies 113 meV per atom above another structure of this formula, one from the Materials Project in space group Fm-3m.", "In its magnetic order, a distortion strains the crystal by up to 2.1%, which is averaged out in the structure that is given."]}, "run_times": {"this_property": ["r²SCAN single point with band energies, 10 runs (8 atoms, 792 k-points, spin-polarised): from 15 s (bands at 704 k-points) to 28 s (bands at 320 k-points) on 16 vCPUs (AMD EPYC), summing to 3.4 min.", "BoltzTraP2, band interpolation and Boltzmann transport, 4 runs (8 atoms): from 4 s (14 bands, 126 irreducible k-points) to 36 s (16 bands, 2,112 irreducible k-points) on 4 vCPUs (AMD EPYC), summing to 53 s.", "Together these used 58 vCPU-minutes."]}}